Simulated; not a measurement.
{"formula": "CsH2PO4", "space_group": "P2_1", "property": "Raman spectrum", "method": {"name": "harmonic modes at Γ, from force constants, Born charges and Raman tensors by perturbation theory in r²SCAN, with Placzek's formula for a powder's areas at 532 nm and 300 K, off resonance", "program": "The DFT code, with our own scripts for the modes, their symmetries and their areas", "known_error": "In our tests on 40 insulators, half of 110 measured Raman lines were met within 1.4%, and nine in ten within 7%; the line of largest area was the one that is measured strongest in 8 of 10 crystals (whose spectra we took from memory), and no efficiency was set against a measured one."}, "notes": ["Strongest means of largest area. Widths aren't calculated, and a narrow line may stand taller.", "Only a few kinds of bond are examined in naming a mode's motion, so it may also stretch others.", "Stability away from Γ wasn't calculated.", "The remaining notes are on the crystal's structure and ground state.", "The gap in r²SCAN is typically 20 to 30% too narrow, by our tests."], "values": {"lines_allowed_by_symmetry": 45, "strongest_line_cm-1": 2948, "strongest_line_percent_of_area": 27, "strongest_line_efficiency_1e-9_per_cm_per_sr": 48, "total_efficiency_1e-9_per_cm_per_sr": 180, "lines": [{"frequency_cm-1": 45, "symmetry": "A", "area_percent_of_strongest": null, "kinetic_energy_and_motion": "Cs 67%, O 22%"}, {"frequency_cm-1": 47, "symmetry": "B", "area_percent_of_strongest": null, "kinetic_energy_and_motion": "Cs 79%, O 15%"}, {"frequency_cm-1": 55, "symmetry": "A", "area_percent_of_strongest": 7, "kinetic_energy_and_motion": "Cs 78%, O 16%"}, {"frequency_cm-1": 64, "symmetry": "B", "area_percent_of_strongest": 2, "kinetic_energy_and_motion": "O 92%; turns H₂PO₄ groups"}, {"frequency_cm-1": 66, "symmetry": "A", "area_percent_of_strongest": "<1", "kinetic_energy_and_motion": "O 69%, Cs 26%; turns H₂PO₄ groups"}, {"frequency_cm-1": 73, "symmetry": "A", "area_percent_of_strongest": 3, "kinetic_energy_and_motion": "O 72%, Cs 17%"}, {"frequency_cm-1": 77, "symmetry": "A", "area_percent_of_strongest": 9, "kinetic_energy_and_motion": "O 57%, Cs 32%"}, {"frequency_cm-1": 77, "symmetry": "B", "area_percent_of_strongest": "<1", "kinetic_energy_and_motion": "Cs 41%, O 39%, P 19%; shifts H₂PO₄ groups"}, {"frequency_cm-1": 87, "symmetry": "B", "area_percent_of_strongest": "<1", "kinetic_energy_and_motion": "Cs 41%, O 40%, P 17%; shifts H₂PO₄ groups"}, {"frequency_cm-1": 99, "symmetry": "A", "area_percent_of_strongest": "<1", "kinetic_energy_and_motion": "O 67%, Cs 21%"}, {"frequency_cm-1": 106, "symmetry": "B", "area_percent_of_strongest": 3, "kinetic_energy_and_motion": "O 61%, P 24%; shifts H₂PO₄ groups"}, {"frequency_cm-1": 121, "symmetry": "A", "area_percent_of_strongest": 7, "kinetic_energy_and_motion": "O 78%, P 20%; shifts H₂PO₄ groups"}, {"frequency_cm-1": 142, "symmetry": "B", "area_percent_of_strongest": "<1", "kinetic_energy_and_motion": "O 96%; turns H₂PO₄ groups"}, {"frequency_cm-1": 218, "symmetry": "B", "area_percent_of_strongest": "<1", "kinetic_energy_and_motion": "O 98%; turns H₂PO₄ groups"}, {"frequency_cm-1": 229, "symmetry": "A", "area_percent_of_strongest": 2, "kinetic_energy_and_motion": "O 78%, P 16%"}, {"frequency_cm-1": 362, "symmetry": "A", "area_percent_of_strongest": "<1", "kinetic_energy_and_motion": "O 96%; bends H₂PO₄ groups"}, {"frequency_cm-1": 384, "symmetry": "B", "area_percent_of_strongest": 3, "kinetic_energy_and_motion": "O 95%; bends H₂PO₄ groups"}, {"frequency_cm-1": 386, "symmetry": "A", "area_percent_of_strongest": 11, "kinetic_energy_and_motion": "O 95%; bends H₂PO₄ groups"}, {"frequency_cm-1": 428, "symmetry": "B", "area_percent_of_strongest": 11, "kinetic_energy_and_motion": "O 96%; bends H₂PO₄ groups"}, {"frequency_cm-1": 483, "symmetry": "A", "area_percent_of_strongest": 4, "kinetic_energy_and_motion": "O 71%, P 27%; bends H₂PO₄ groups"}, {"frequency_cm-1": 495, "symmetry": "B", "area_percent_of_strongest": 1, "kinetic_energy_and_motion": "O 71%, P 23%; bends H₂PO₄ groups"}, {"frequency_cm-1": 519, "symmetry": "B", "area_percent_of_strongest": 3, "kinetic_energy_and_motion": "O 71%, P 26%; bends H₂PO₄ groups"}, {"frequency_cm-1": 536, "symmetry": "A", "area_percent_of_strongest": 8, "kinetic_energy_and_motion": "O 76%, P 21%; bends H₂PO₄ groups"}, {"frequency_cm-1": 549, "symmetry": "B", "area_percent_of_strongest": 3, "kinetic_energy_and_motion": "O 73%, P 23%; bends H₂PO₄ groups"}, {"frequency_cm-1": 554, "symmetry": "A", "area_percent_of_strongest": 9, "kinetic_energy_and_motion": "O 77%, P 17%; bends H₂PO₄ groups"}, {"frequency_cm-1": 888, "symmetry": "B", "area_percent_of_strongest": "<1", "kinetic_energy_and_motion": "O 86%; stretches P–O symmetrically"}, {"frequency_cm-1": 893, "symmetry": "A", "area_percent_of_strongest": 2, "kinetic_energy_and_motion": "H 96%; bends H₂PO₄ groups"}, {"frequency_cm-1": 895, "symmetry": "B", "area_percent_of_strongest": "<1", "kinetic_energy_and_motion": "H 97%; bends H₂PO₄ groups"}, {"frequency_cm-1": 908, "symmetry": "A", "area_percent_of_strongest": 55, "kinetic_energy_and_motion": "O 85%; stretches P–O symmetrically"}, {"frequency_cm-1": 937, "symmetry": "B", "area_percent_of_strongest": 2, "kinetic_energy_and_motion": "O 59%, P 39%; stretches P–O antisymmetrically"}, {"frequency_cm-1": 946, "symmetry": "A", "area_percent_of_strongest": 4, "kinetic_energy_and_motion": "O 59%, P 39%; stretches P–O antisymmetrically"}, {"frequency_cm-1": 1005, "symmetry": "A", "area_percent_of_strongest": 1, "kinetic_energy_and_motion": "H 93%; bends H₂PO₄ groups"}, {"frequency_cm-1": 1025, "symmetry": "A", "area_percent_of_strongest": 33, "kinetic_energy_and_motion": "O 64%, P 31%; stretches P–O symmetrically"}, {"frequency_cm-1": 1037, "symmetry": "B", "area_percent_of_strongest": 8, "kinetic_energy_and_motion": "H 97%; bends H₂PO₄ groups"}, {"frequency_cm-1": 1076, "symmetry": "B", "area_percent_of_strongest": 2, "kinetic_energy_and_motion": "O 66%, P 31%; stretches P–O symmetrically"}, {"frequency_cm-1": 1146, "symmetry": "B", "area_percent_of_strongest": 2, "kinetic_energy_and_motion": "O 55%, P 40%; stretches P–O antisymmetrically"}, {"frequency_cm-1": 1148, "symmetry": "A", "area_percent_of_strongest": 8, "kinetic_energy_and_motion": "O 50%, P 33%, H 17%; stretches P–O antisymmetrically"}, {"frequency_cm-1": 1223, "symmetry": "B", "area_percent_of_strongest": "<1", "kinetic_energy_and_motion": "H 87%; bends H₂PO₄ groups"}, {"frequency_cm-1": 1233, "symmetry": "A", "area_percent_of_strongest": 1, "kinetic_energy_and_motion": "H 79%; bends H₂PO₄ groups"}, {"frequency_cm-1": 1268, "symmetry": "A", "area_percent_of_strongest": 2, "kinetic_energy_and_motion": "H 93%; bends H₂PO₄ groups"}, {"frequency_cm-1": 1313, "symmetry": "B", "area_percent_of_strongest": "<1", "kinetic_energy_and_motion": "H 93%; bends H₂PO₄ groups"}, {"frequency_cm-1": 2498, "symmetry": "A", "area_percent_of_strongest": 48, "kinetic_energy_and_motion": "H 91%; stretches O–H"}, {"frequency_cm-1": 2622, "symmetry": "B", "area_percent_of_strongest": 9, "kinetic_energy_and_motion": "H 92%; stretches O–H"}, {"frequency_cm-1": 2944, "symmetry": "B", "area_percent_of_strongest": "<1", "kinetic_energy_and_motion": "H 93%; stretches O–H"}, {"frequency_cm-1": 2948, "symmetry": "A", "area_percent_of_strongest": 100, "kinetic_energy_and_motion": "H 93%; stretches O–H"}], "optical_modes_by_where_symmetry_allows_them": {"Raman and infrared": "23A + 22B"}, "mean_electronic_permittivity": 2.31}, "structure": {"cell": {"a": 4.917, "b": 6.312, "c": 7.988, "beta": 108.83}, "sites": [["Cs", "2a", 0.0235, 0, 0.2648], ["H", "2a", 0.1771, 0.4931, 0.3542], ["H", "2a", 0.5146, 0.2337, -0.0284], ["P", "2a", 0.4719, 0.9871, 0.7622], ["O", "2a", 0.1515, 0.9944, 0.6761], ["O", "2a", 0.3923, 0.4956, 0.392], ["O", "2a", 0.4135, 0.2964, 0.1211], ["O", "2a", 0.413, 0.6988, 0.1323]], "relaxed_in": "r²SCAN", "starting_structure": "a measured one, of the deuterated compound, from the Crystallography Open Database"}, "ground_state": {"method": "r²SCAN", "program": "dft", "energy_above_hull_meV_per_atom": 0, "magnetic_order": "none"}, "notes_on_the_results": {"notes": ["Its lines under 50 cm⁻¹ aren't counted among the strongest, in the shares or in the efficiencies. They lie close to the laser's own line, and their areas go nearly as the inverse square of an unsure frequency. As calculated, and in percent of the strongest line above 50 cm⁻¹, those areas are 4 at 45 and 1 at 47 cm⁻¹.", "In the vibration at 2948 cm⁻¹, with the largest move of an atom taken as 0.1 Å, the first-order changes of length include 0.00 to +0.11 Å for O–H (1.00 to 1.03 Å long, and changing most at 1.00).", "For the three strongest lines above 50 cm⁻¹, the sites with at least 15% of the kinetic energy are: H1 (93%) in the A line at 2948 cm⁻¹; O4 (40%) and O2 (27%) in the A line at 908 cm⁻¹; H2 (91%) in the A line at 2498 cm⁻¹. An element's sites are numbered in the structure's order.", "Polar modes are given at their transverse frequencies, with only the Raman area that is scattered within about 15 cm⁻¹ of those. Their longitudinal and oblique waves scatter at other frequencies, up to 3044 cm⁻¹, and are left out of the lines, the total and the shares."]}, "run_times": {"this_property": ["r²SCAN DFPT Γ-point phonons, permittivity and Born charges with their ground state (16 atoms, 40 k-points, further k-points of its own for the field's response): 33 s on 16 vCPUs (AMD EPYC).", "r²SCAN DFPT Raman tensors and χ⁽²⁾ with their ground state (16 atoms, 24 k-points, 60-point k-mesh for the density and further k-points of its own for the field's response): 29 s on 16 vCPUs (AMD EPYC).", "Together these used 17 vCPU-minutes."]}}